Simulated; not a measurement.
{"property": "binding energies and charge levels of a defect pair", "host": "hafnon, HfSiO₄", "formula": "HfSiO4", "space_group": "I4_1/amd", "defect": "B on a site of Si next to Si on a site of Hf", "symbol": "B_Si–Si_Hf", "method": "The defects' values and the gaps are calculated by DFT, and not measured. The main ones are the hybrid HSE06's, with PBE0's and r²SCAN's beside them where those were obtained. The program is the DFT code, a plane-wave PAW code, at 420 eV, with one mean-value k-point in each supercell. In every functional the cell is held at r²SCAN's lattice, and the host's sites and the distances between them are r²SCAN's. At each charge r²SCAN relaxed many starts in the small cell (sites, bonds made or broken, spins and random moves), and the best of those in the main cell. HSE06 then relaxed the best few at the charges that might be stable, with further starts where a carrier might settle on one atom. PBE0, whose gap is wider, relaxed HSE06's lowest states again. Charged cells have Kumagai and Oba's correction (Phys. Rev. B 89, 195205), by our own code, with the static permittivity. Band edges are the perfect crystal's in the same functional, a hybrid's from a coarse mesh plus r²SCAN's change to a fine one, and they aren't shifted to the measured gap. As a check of the size, r²SCAN's lowest structures were relaxed again in the large cell. There is no spin–orbit coupling, dispersion term or vibrational energy. Each run's spin is collinear and fixed. Open shells with no net spin were tried only on dangling bonds in a covalent crystal, or where some moments had turned over by themselves. Holes on separate anions were mostly tried only with parallel spins, so their net spin is undecided.", "known_error": "Against 60 measured levels of pairs, most of them in Si and none a deep one in an oxide, this method's HSE06 missed by 0.09 eV on average and by at most 0.42, so close levels or spins may be in the wrong order, and 14 of the 60 came out metastable or at or beyond a band's edge. Against 18 measured binding energies HSE06 missed by 0.21 eV on average and by at most 0.74, nearly always binding too strongly. Other functionals' values weren't checked against measurements. Levels in wide-gap oxides and nitrides are probably less sure, since they move with the share of exact exchange. The large cell moved about 95% of r²SCAN's levels and bindings by 0.09 eV or less, though it tends to move a layered host's further. Searching 61 defects again, with three times the random moves, found a lower state in HSE06 for 5 of them, by 0.2 to 0.5 eV, and at 7 of 183 stable charges.", "definitions": "The two parts are nearest neighbours of their kinds of site, and an interstitial lies beside its partner or on an atom beside it. A binding energy is the separate parts' energy less the pair's, so it's positive where they attract. At a fixed charge the parts share it in the cheapest way that their counted states allow, which may leave a hole (h⁺) or an electron (e⁻) to the crystal. At a given Fermi level each has its own stable charge, and electrons come and go at that level. A neutral defect is the lowest of its neutral state and its charged ones with their carriers given to the crystal, at the band's edge or self-trapped. Each charge has the lowest sites, shape and spin that were found for it, so a level may join states on unlike sites. Levels are thermodynamic. Stable charges, structures and unlabelled values are HSE06's. A level at or just beyond an edge is of a localised state, and may lie inside the real gap, above all where HSE06's is too narrow. Another functional's values are for the same charges, from its own valence band, and may lie outside its own gap. They're left out where no such state was obtained in it, or its lowest isn't counted. A state isn't counted if a carrier has over 30% of its weight spread on the far half of the atoms, so shallow, hydrogen-like levels are missing, and such a donor or acceptor shows as charged across the gap. Nor is one in which the host breaks down at an extreme charge, by joining its anions with more holes than the parts bring or by further atoms leaving their sites, though most that have a milder charge's shape do count, as do most pairs with v_O at +2. Such states weren't searched in full. A state's energy is its cell's less the perfect cell's, with its electrons exchanged at the valence band's top and no reservoir for its atoms. Its nearest atoms are in Å from its middle. An atom's moment is the spin in its share of the cell, which can be a neighbour's dangling bond's. A small v is a vacancy.", "notes_with_values_in_HSE06_unless_they_name_another_method": ["Some of these results are doubtful; see the notes after them."], "band_gap_eV": {"HSE06": 7.24, "PBE0": 8.02, "r2SCAN": 6.0}, "binding_energies": {"at_fixed_charge": [{"reaction": "B_Si(+1) + Si_Hf(+1) → B_Si–Si_Hf(+2)", "doubt": "Undecided, since in HSE06 it would move by +1.2 eV with the rearranged states that aren't counted.", "binding_eV": {"HSE06": 1.19, "PBE0": 1.21, "r2SCAN": 0.93, "r2SCAN_in_the_large_cell": 0.94}}, {"reaction": "B_Si(0) + Si_Hf(0) → B_Si–Si_Hf(0)", "binding_eV": {"HSE06": 1.46, "PBE0": 1.46, "r2SCAN": 1.26, "r2SCAN_in_the_large_cell": 1.26}}, {"reaction": "B_Si(-1) + Si_Hf(0) → B_Si–Si_Hf(-1)", "binding_eV": {"HSE06": 1.1, "PBE0": 1.09, "r2SCAN": 1.04, "r2SCAN_in_the_large_cell": 1.06}}, {"reaction": "B_Si(-1) + Si_Hf(-1) → B_Si–Si_Hf(-2)", "binding_eV": {"HSE06": 0.47, "PBE0": 0.46, "r2SCAN": 0.41, "r2SCAN_in_the_large_cell": 0.42}}, {"reaction": "B_Si(-1) + Si_Hf(-2) → B_Si–Si_Hf(-3)", "binding_eV": {"HSE06": -0.37, "PBE0": -0.37, "r2SCAN": -0.33, "r2SCAN_in_the_large_cell": -0.37}}], "by_fermi_level_in_HSE06": [{"fermi_level": "the valence band's top", "reaction": "B_Si(+1) + Si_Hf(+2) + e⁻ → B_Si–Si_Hf(+2)", "doubt": "Undecided, since in HSE06 it would move by +0.5 eV with the rearranged states that aren't counted.", "binding_eV": {"HSE06": 0.8}}, {"fermi_level": "mid-gap", "reaction": "B_Si(-1) + Si_Hf(0) → B_Si–Si_Hf(-1)", "binding_eV": {"HSE06": 1.1}}, {"fermi_level": "the conduction band's bottom", "reaction": "B_Si(-1) + Si_Hf(-2) → B_Si–Si_Hf(-3)", "binding_eV": {"HSE06": -0.37}}], "between_neutral_defects_in_HSE06": {"binding_eV": {"HSE06": 1.46}, "with_their_carriers_in_the_crystal": []}, "further_apart_in_r2SCAN": {"charge": -1, "about": "Some pairings beyond nearest neighbours, on the nearest pair's kinds of site, each relaxed once at its spin, with no search. A negative energy means that it's bound more strongly.", "pairings": [{"sites_apart_Å": 4.65, "energy_above_the_nearest_pair_eV": {"r2SCAN": 1.05}}]}}, "stable_charges_in_HSE06": [2, 0, -1, -2, -3], "charge_transition_levels": [{"transition": "(+2/0)", "above_valence_band_eV": {"HSE06": 0.49, "PBE0": 0.88, "r2SCAN": -0.17, "r2SCAN_in_the_large_cell": -0.16}, "below_conduction_band_in_HSE06_eV": 6.75}, {"transition": "(0/-1)", "above_valence_band_eV": {"HSE06": 1.52, "PBE0": 1.91, "r2SCAN": 0.75, "r2SCAN_in_the_large_cell": 0.71}, "below_conduction_band_in_HSE06_eV": 5.72}, {"transition": "(-1/-2)", "above_valence_band_eV": {"HSE06": 5.83, "PBE0": 6.22, "r2SCAN": 4.96, "r2SCAN_in_the_large_cell": 4.98}, "below_conduction_band_in_HSE06_eV": 1.41}, {"transition": "(-2/-3)", "above_valence_band_eV": {"HSE06": 6.23, "PBE0": 6.63, "r2SCAN": 5.53, "r2SCAN_in_the_large_cell": 5.55}, "below_conduction_band_in_HSE06_eV": 1.01}], "levels_of_metastable_charges_between": [{"transition": "(+2/+1)", "above_valence_band_eV": {"HSE06": 0.51, "PBE0": 0.91, "r2SCAN": -0.07, "r2SCAN_in_the_large_cell": -0.08}, "below_conduction_band_in_HSE06_eV": 6.73}, {"transition": "(+1/0)", "above_valence_band_eV": {"HSE06": 0.48, "PBE0": 0.86, "r2SCAN": -0.27, "r2SCAN_in_the_large_cell": -0.24}, "below_conduction_band_in_HSE06_eV": 6.76}], "parts_alone": {"B_Si": {"stable_charges_in_HSE06": [1, 0, -1], "charge_transition_levels": [{"transition": "(+1/0)", "above_valence_band_eV": {"HSE06": 0.65, "PBE0": 1.03, "r2SCAN": -0.08, "r2SCAN_in_the_large_cell": -0.09}, "below_conduction_band_in_HSE06_eV": 6.59}, {"transition": "(0/-1)", "above_valence_band_eV": {"HSE06": 1.15, "PBE0": 1.55, "r2SCAN": 0.52, "r2SCAN_in_the_large_cell": 0.52}, "below_conduction_band_in_HSE06_eV": 6.09}]}, "Si_Hf": {"stable_charges_in_HSE06": [2, 1, 0, -1, -2], "charge_transition_levels": [{"transition": "(+2/+1)", "above_valence_band_eV": {"HSE06": 0.39, "PBE0": 0.78, "r2SCAN": -0.32, "r2SCAN_in_the_large_cell": -0.33}, "below_conduction_band_in_HSE06_eV": 6.85}, {"transition": "(+1/0)", "above_valence_band_eV": {"HSE06": 0.61, "PBE0": 0.99, "r2SCAN": 0.08, "r2SCAN_in_the_large_cell": 0.09}, "below_conduction_band_in_HSE06_eV": 6.63}, {"transition": "(0/-1)", "above_valence_band_eV": {"HSE06": 5.2, "PBE0": 5.59, "r2SCAN": 4.33, "r2SCAN_in_the_large_cell": 4.34}, "below_conduction_band_in_HSE06_eV": 2.04}, {"transition": "(-1/-2)", "above_valence_band_eV": {"HSE06": 5.39, "PBE0": 5.79, "r2SCAN": 4.79, "r2SCAN_in_the_large_cell": 4.76}, "below_conduction_band_in_HSE06_eV": 1.85}]}}, "states": [{"method": "HSE06", "charge": 2, "stable_for_fermi_levels_eV": [0.0, 0.49], "net_spin_μB": 3, "structure": "One B lies between the sites, with 3 O at 1.37 to 1.40 Å. An 8-fold site of Hf is empty, 1.47 Å from the B. Its largest moments, in μB, are 0.89 on O, 0.88 on O and 0.81 on O.", "energy_eV": {"HSE06": 15574.488}, "of_which_Kumagai_Oba_correction_eV": 0.049, "nearest_atoms": ["B -0.41 0.53 0.30", "O -1.54 -0.24 0.18", "O 0.16 1.42 -0.61", "O 0.22 0.65 1.54", "O 0.53 -2.58 -0.81", "O 2.50 -0.48 0.11", "O -0.89 -0.59 -2.32", "O 0.41 -1.89 1.76", "O 1.69 -0.40 -2.41", "O -1.67 2.73 0.80", "Hf 0.41 2.92 1.29", "Si 0.38 -0.62 2.68", "Si -2.85 -0.48 1.22"], "next_state_found": {"method": "HSE06", "higher_by_eV": {"HSE06": 0.01}, "net_spin_μB": 1, "structure": "One B lies between the sites, with 3 O at 1.37 to 1.40 Å. An 8-fold site of Hf is empty, 1.47 Å from the B. Its largest moments, in μB, are -0.88 on O, 0.88 on O and 0.81 on O. With opposed moments it may be a broken-symmetry stand-in, in which case the true spin state and the gaps to other spins may differ."}}, {"method": "HSE06", "charge": 1, "stable_for_fermi_levels_eV": null, "net_spin_μB": 2, "structure": "One Si lies 0.40 Å from an 8-fold site of Hf, with 6 O at 1.80 to 1.90 Å and 1 Si at 2.64 Å. One B lies on a 4-fold site of Si, with 4 O at 1.43 to 1.50 Å. Those two atoms are 3.62 Å apart. Its largest moments, in μB, are 0.82 on O, 0.82 on O, 0.20 on O and 0.10 on O.", "energy_eV": {"HSE06": 15574.997}, "of_which_Kumagai_Oba_correction_eV": -0.108}, {"method": "HSE06", "charge": 0, "stable_for_fermi_levels_eV": [0.49, 1.52], "net_spin_μB": 1, "structure": "One B lies 0.48 Å from a 4-fold site of Si, with 3 O at 1.38 to 1.39 Å. One Si lies 0.64 Å from an 8-fold site of Hf, with 5 O at 1.67 to 1.86 Å. Those two atoms are 4.46 Å apart. Its largest moments, in μB, are 0.72 on O and 0.24 on O.", "energy_eV": {"HSE06": 15575.476}, "of_which_Kumagai_Oba_correction_eV": 0, "nearest_atoms": ["B 2.02 -0.26 0.89", "Si -2.02 0.26 -0.89", "O 2.62 -0.27 -0.35", "O 1.74 -1.39 1.64", "O 1.75 0.87 1.64", "O -0.43 -0.23 -0.96", "O -1.87 1.90 -1.28", "O -3.62 -0.18 -0.46", "O -2.68 -0.12 -2.58", "O -1.74 0.85 0.85", "Hf 1.63 -0.26 3.57", "O -1.78 -2.46 -1.25", "O -1.68 -1.63 1.22", "O -0.23 -0.25 -3.07", "O 3.73 -0.25 3.21"], "next_state_found": {"method": "HSE06", "higher_by_eV": {"HSE06": 0.18}, "net_spin_μB": 1, "structure": "One Si lies 0.50 Å from an 8-fold site of Hf, with 5 O at 1.69 to 1.84 Å. One B lies 0.48 Å from a 4-fold site of Si, with 3 O at 1.38 to 1.39 Å. Those two atoms are 4.55 Å apart. Its largest moments, in μB, are 0.89 on O."}}, {"method": "HSE06", "charge": -1, "stable_for_fermi_levels_eV": [1.52, 5.83], "net_spin_μB": 0, "structure": "One B lies on a 4-fold site of Si, with 4 O at 1.45 to 1.56 Å. One Si lies 0.82 Å from an 8-fold site of Hf, with 5 O at 1.69 to 1.91 Å. Those two atoms are 2.38 Å apart.", "energy_eV": {"HSE06": 15576.992}, "of_which_Kumagai_Oba_correction_eV": 0.348, "nearest_atoms": ["B 0.12 0.00 1.18", "Si -0.12 0.00 -1.18", "O 0.13 -1.13 2.08", "O 0.14 1.13 2.08", "O 1.14 0.00 0.06", "O -1.09 0.00 0.19", "O 0.06 1.74 -1.46", "O 0.05 -1.74 -1.46", "O -1.74 0.00 -2.20", "O 2.17 -0.01 -2.29", "Hf 0.13 0.00 3.95"], "next_state_found": {"method": "HSE06", "higher_by_eV": {"HSE06": 0.71}, "net_spin_μB": 0, "structure": "One B lies 0.48 Å from a 4-fold site of Si, with 3 O at 1.37 to 1.39 Å. One Si lies 0.50 Å from an 8-fold site of Hf, with 5 O at 1.62 to 1.92 Å. Those two atoms are 4.27 Å apart."}}, {"method": "HSE06", "charge": -2, "stable_for_fermi_levels_eV": [5.83, 6.23], "net_spin_μB": 1, "structure": "One B lies on a 4-fold site of Si, with 4 O at 1.46 to 1.54 Å. One Si lies 0.73 Å from an 8-fold site of Hf, with 4 O at 1.74 to 2.28 Å. Those two atoms are 2.40 Å apart. Its largest moments, in μB, are 0.59 on Si.", "energy_eV": {"HSE06": 15582.819}, "of_which_Kumagai_Oba_correction_eV": 0.95, "nearest_atoms": ["B 0.00 0.08 1.20", "Si 0.00 -0.08 -1.20", "O 0.00 1.23 2.10", "O 0.00 -1.05 2.12", "O -1.12 0.05 0.14", "O 1.11 0.05 0.14", "O 0.00 -1.86 -1.40", "O 0.00 2.18 -1.49", "O 2.13 0.05 -2.21", "O -2.14 0.06 -2.21", "Hf 0.00 0.10 3.98"], "next_state_found": {"method": "HSE06", "higher_by_eV": {"HSE06": 0.42}, "net_spin_μB": 1, "structure": "One Si lies 0.71 Å from an 8-fold site of Hf, with 4 O at 1.69 to 2.13 Å. One B lies on a 4-fold site of Si, with 4 O at 1.47 to 1.59 Å. Those two atoms are 3.16 Å apart. Its largest moments, in μB, are 0.61 on Si."}}, {"method": "HSE06", "charge": -3, "stable_for_fermi_levels_eV": [6.23, 7.24], "net_spin_μB": 0, "structure": "One Si lies 0.52 Å from an 8-fold site of Hf, with 3 O at 1.81 to 2.08 Å. One B lies on a 4-fold site of Si, with 4 O at 1.49 to 1.51 Å. Those two atoms are 3.20 Å apart.", "energy_eV": {"HSE06": 15589.05}, "of_which_Kumagai_Oba_correction_eV": 1.808, "nearest_atoms": ["Si 1.46 0.10 -0.65", "B -1.46 -0.10 0.65", "O -1.45 1.02 1.64", "O -2.58 -0.14 -0.32", "O -1.40 -1.26 1.61", "O -0.32 -0.01 -0.34", "O 1.72 2.03 -1.19", "O 1.79 1.10 1.14", "O 0.54 -0.10 -2.91", "O 1.87 -1.48 1.28", "O 1.87 -2.41 -1.22", "O 4.11 -0.10 -0.48", "Hf -1.41 -0.14 3.49", "Si 1.88 -0.16 2.16", "Hf -1.39 -0.12 -2.25", "O 3.20 -0.13 -3.00"], "next_state_found": {"method": "HSE06", "higher_by_eV": {"HSE06": 0.03}, "net_spin_μB": 0, "structure": "One Si lies 0.55 Å from an 8-fold site of Hf, with 6 O at 1.90 to 2.40 Å. One B lies on a 4-fold site of Si, with 4 O at 1.49 to 1.50 Å. Those two atoms are 2.51 Å apart."}}], "search": {"charges_tried": [-7, -6, -5, -4, -3, -2, -1, 0, 1, 2, 3], "r2SCAN_relaxations_in_the_small_cell": 685, "r2SCAN_relaxations_in_the_main_cell": 79, "HSE06_relaxations": 51}, "host_crystal": {"lattice": "relaxed in r²SCAN", "primitive_cell_Å": ["3.2908 3.2908 2.9857", "-3.2908 -3.2908 2.9857", "3.2908 -3.2908 -2.9857"], "atoms_Å": ["Hf 0.0000 -1.6454 0.7464", "Hf 3.2908 -1.6454 2.2393", "Si 3.2908 -1.6454 -0.7464", "Si 0.0000 -1.6454 3.7321", "O 3.2908 -2.8605 -1.8219", "O 0.0000 -0.4302 4.8076", "O 1.2151 -1.6454 2.6566", "O 2.0756 -1.6454 0.3291", "O 0.0000 -3.7210 1.1637", "O 3.2908 0.4302 1.8219", "O -1.2151 -1.6454 2.6566", "O 4.5059 -1.6454 0.3291"], "static_permittivity_in_r2SCAN_xx_yy_zz": [11.6, 11.6, 11.6], "supercells": {"small": {"atoms": 96, "nearest_image_Å": 11.1}, "main": {"atoms": 180, "nearest_image_Å": 13.7, "matrix": [[3, 1, 1], [-1, 0, 2], [-2, -3, -2]], "k_point": [0.23, -0.23, 0.25]}, "large": {"atoms": 360, "nearest_image_Å": 15.9}}}, "notes_on_the_results": {"notes_with_values_in_HSE06_unless_they_name_another_method": ["B_Si–Si_Hf(+2) has another spin within 0.1 eV, so its spin is undecided.", "As the cell gives it, B_Si–Si_Hf would also take the charge -5 within 0.3 eV of the conduction band. That isn't counted, as those electrons may be the host's own, and so may those of any level as near to that band.", "B_Si–Si_Hf(+1) has a state in which atoms of the host have joined or left their sites to take the further holes, which isn't counted. It would lie under the less positive charges for a Fermi level below 1.79 eV.", "B_Si–Si_Hf(+2) has a state in which atoms of the host have joined or left their sites to take the further holes, which isn't counted. It would lie under the less positive charges for a Fermi level below 1.43 eV. The state that is given lies 1.87 eV above it.", "B_Si–Si_Hf(+3) has a state in which atoms of the host have joined or left their sites to take the further holes, which isn't counted. It would lie under the less positive charges for a Fermi level below 1.16 eV.", "As the cell gives it, B_Si would also take the charge -3 within 0.3 eV of the conduction band. That isn't counted, as those electrons may be the host's own, and so may those of any level as near to that band.", "B_Si(+2) has a state in which atoms of the host have joined or left their sites to take the further holes, which isn't counted. It would lie under the less positive charges for a Fermi level below 0.96 eV.", "As the cell gives it, Si_Hf would also take the charge -4 within 0.3 eV of the conduction band. That isn't counted, as those electrons may be the host's own, and so may those of any level as near to that band.", "Si_Hf(-6) has a state in which atoms of the host have left their sites to take the further electrons, which isn't counted. It would lie under the more positive charges for a Fermi level above 7.22 eV.", "Si_Hf(+2) has a state in which atoms of the host have joined or left their sites to take the further holes, which isn't counted. It would lie under the less positive charges for a Fermi level below 0.88 eV. The state that is given lies 0.77 eV above it."]}, "run_times": ["search of many r²SCAN relaxations, four at a time, in the small cell, 13 runs (96 atoms): 1,577 to 5,155 s each on 16 vCPUs (AMD EPYC, Intel Xeon).", "r²SCAN relaxation, in the main cell, 81 runs: 76 to 626 s each on 8 vCPUs (AMD EPYC, Intel Xeon).", "HSE06 band edges, in the primitive cell (12 atoms): 20 s on 32 vCPUs (AMD EPYC).", "r²SCAN band edges, in the primitive cell, 2 runs (12 atoms): 6 to 15 s each on 32 vCPUs (AMD EPYC).", "HSE06 relaxation, in the main cell, 52 runs: 7 to 38 s each on one H100.", "r²SCAN relaxation, in the large cell, 8 runs: 5 to 16 s each on one H100.", "PBE0 relaxation, in the main cell, 8 runs: 7 to 19 s each on one H100.", "PBE0 band edges, in the primitive cell (12 atoms): 15 s on 32 vCPUs (AMD EPYC)."]}